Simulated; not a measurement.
{"formula": "PbTiO3", "space_group": "P4mm", "property": "each d shell's own U and V, and the gap and moments with them", "method": {"name": "linear response for U and V in r²SCAN, starting from the crystal as relaxed in r²SCAN", "program": "dft", "settings": {"element": "Ti"}, "run_in": "r²SCAN+U+V", "as_run": ["The DFT code calculated U and V by linear response in r²SCAN, without spin and with no atom moved, and repeated that until they were self-consistent."], "by_quantity": ["band gap: r²SCAN with its own U and V"], "in_general": "U, the repulsion within a d shell, and V, that with the ligands' p shells, come from their occupations' response to shifted levels, self-consistently in r²SCAN, on the ground state's structure and magnetic order. A U belongs to its functional and orbitals, here the 2+ ions'. Gaps missed measured ones by 0.4 eV on average in chlorides, bromides and chalcogenides, and 1 in oxides. MnF₂'s is over 3 eV too narrow. The DFT code calculates the states, their responses and each U and V. Our own scripts take means, gaps and orbitals' shares from its outputs, and the middle of any V that it gives only as a range.", "caveats": ["U and V are calculated, but the orbitals on which they act were chosen here partly for giving gaps nearer to some measured ones, perhaps including this crystal's."]}, "notes": ["The DFT code calculated U and V by linear response in r²SCAN, without spin and with no atom moved, and repeated that until they were self-consistent."], "structure": {"cell": {"a": 3.842, "c": 4.486}, "sites": [["Pb", "1a", 0, 0, 0], ["Ti", "1b", 0.5, 0.5, 0.4515], ["O", "1b", 0.5, 0.5, 0.8397], ["O", "2c", 0.5, 0, 0.3486]], "relaxed_in": "r²SCAN", "starting_structure": "a measured one from the Crystallography Open Database"}, "values": {"mean_U_by_linear_response_in_r²SCAN_in_eV": 5.77, "mean_V_to_the_ligands_by_linear_response_in_r²SCAN_in_eV": 1.18, "band_gap_by_r²SCAN+U+V_in_eV": 3.13, "band_gap_by_r²SCAN+U_with_its_own_U_and_no_V_in_eV": 3.06, "largest_moment_of_an_atom_by_r²SCAN+U+V_in_μB": 0}, "notes_on_the_results": {"notes": ["U: Ti 5.77 eV. V: Ti–O 1.33 eV at 1.74 Å and 1.10 eV at 1.98 Å. The Ti–O bonds of 2.74 Å take the V of those of 1.74 Å, here and in the mean, since they join the same two atoms of the cell.", "Raising the d levels of one Ti atom drives electrons out of its shell at 0.317 per eV with the potential held, and at 0.118 once the other electrons have responded. U is roughly the difference of those two rates' reciprocals.", "Occupations of the natural d orbitals, out of 1: Ti, 1.93 electrons, 0.28, 0.25, 0.17 × 2, 0.10 of each spin.", "Band gap: U and V give 3.13 eV, the same U alone gives 3.06 eV, and plain r²SCAN gives 2.14 eV.", "Within 0.3 eV of the k-mesh's band edges, the valence band is 63% O p, 4% Ti d and 32% other orbitals, and the conduction band 55% Ti d, 4% O p and 41% other orbitals. Here d is counted on the 2+ ions' orbitals, and the other orbitals are all the rest, such as s bands and the other cations' empty shells."]}, "run_times": {"this_calculation": ["r²SCAN+U+V self-consistent Hubbard parameters by DFPT with ground states and bands (5 atoms, 3×3×3 k-mesh, 8-point q-mesh): 2.5 min on 4 vCPUs (Intel Xeon)."]}}